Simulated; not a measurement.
{"material": "amorphous Ge₂₅Sb₉Te₄₀Se₂₆", "family": "selector and phase-change alloys", "design": {"base": "Te", "second": "Se", "second_percent": 26, "third": "Ge", "third_percent": 25, "fourth": "Sb", "fourth_percent": 9}, "nominal_atomic_percent": {"Ge": 25.0, "Sb": 9.0, "Se": 26.0, "Te": 40.0}, "method": "One cell of this glass, which learned potentials quenched from the melt and DFT then relaxed. One cell's values scatter about the glass's. The melts were cooled under a load, which was chosen to bring six trial glasses near their measured densities. So fast a quench leaves more disorder than a real glass has, and the composition may really crystallise or unmix. VASP then calculated the cells in r²SCAN+rVV10 at one k-point, without spin. A cell counts as relaxed if no force is over 0.15 eV/Å. A learned potential proposes how the ions follow a strain or a field, and directions in which it slides are pinned. That can leave one cell's modulus a fifth too high. The moduli are Voigt's averages, an upper bound. Neighbours are counted within 0.4 Å of the sum of their covalent radii but not across four-membered rings, and their means are over the atoms. The mean bond length averages each kind of bond's median. The formation energy is from the elements' crystals and molecules, whose runs had their own cutoff and k-meshes, with no correction. The electrons' responses are plain r²SCAN's. The spectrum is of independent electrons on a finer mesh, with the empty bands raised by HSE06's shift. Tauc's line is fitted where α is 100,000 to 400,000 per cm. The index is at 1550 nm, from that spectrum alone. The index leaves out the defects' absorption, below the Tauc gap or under 0.25 eV in r²SCAN. A nearly gapless cell's index can be a fifth from the others'.", "check_against_measurements": {"summary": "Against measurements on chalcogenide films and glasses, this method's mean error, and its root-mean-square error in a change, were: density 3% low and 4% (32 cases, and 1 with no value); Young's modulus 14% low and 20% (32 cases); index 7% high and 11% (18 cases); dielectric constant κ 4% high and 24% (8 cases, and 2 with no value); Tauc gap 22% low and 29% (27 cases). Over amorphous materials of all sorts, they were 1% high and 2% for 50 bond lengths, and 1% high and 13% for 53 coordination numbers. Between like materials the Tauc gap did no better than predicting no change. There were too few cases to judge dielectric constant κ. No formation energy or thermal conductivity was compared.", "properties": {"density": {"bar": "met", "least_change_taken_as_resolved": "10%"}, "Young's modulus": {"bar": "missed, with an error in a change of 20%, against a bar of 13% and 44% for predicting no change", "least_change_taken_as_resolved": "22%"}, "refractive index": {"bar": "missed, with an error in a change of 11%, against a bar of 3.5% and 22% for predicting no change", "least_change_taken_as_resolved": "13%"}, "mean bond length": {"bar": "missed, with an error in a change of 2.7% among films, against a bar of 2% and 22% for predicting no change", "least_change_taken_as_resolved": "4%"}, "mean coordination number": {"bar": "missed, with an error in a change of 13% (15% among films), against a bar of 10% and 69% for predicting no change", "least_change_taken_as_resolved": "17%"}}, "failed": {"Tauc gap, between like materials": "an error in a change of 29%, against a bar of 9% and 24% for predicting no change"}}, "atoms_in_the_cell": {"Ge": 25, "Sb": 10, "Se": 26, "Te": 40}, "density_g_per_cm3": 5.148, "youngs_modulus_gpa": 20.381, "mean_coordination": 2.693, "mean_bond_length_angstrom": 2.64, "formation_energy_ev_per_atom": -0.047, "bulk_modulus_gpa": 17.467, "shear_modulus_gpa": 7.806, "failures": [], "structure_from_the_learned_potential": {"cubic_cell_side_angstrom": 14.811, "positions_angstrom": {"Ge": [[10.741, 6.28, 4.127], [12.071, 0.762, 8.409], [1.702, 10.387, 11.187], [13.832, 6.597, 9.766], [9.698, 6.204, 12.93], [2.335, 1.343, 14.328], [3.829, 9.146, 3.301], [9.71, 8.995, 10.636], [14.36, 6.864, 6.129], [7.325, 4.378, 12.869], [13.606, 3.05, 10.175], [7.607, 11.849, 11.519], [4.611, 4.486, 7.314], [7.116, 10.954, 3.056], [1.503, 5.951, 12.508], [10.663, 7.27, 7.195], [12.544, 12.541, 1.243], [10.384, 1.985, 13.419], [1.938, 12.51, 5.713], [6.978, 6.216, 6.3], [5.981, 14.391, 3.89], [14.811, 13.095, 8.988], [14.356, 10.328, 14.091], [12.705, 9.008, 2.415], [0.584, 9.762, 3.833]], "Sb": [[3.814, 12.333, 13.384], [7.354, 7.262, 3.872], [8.442, 13.249, 0.887], [9.153, 1.532, 5.392], [4.81, 6.165, 0.411], [6.66, 10.072, 8.584], [9.637, 12.807, 8.561], [3.289, 0.783, 6.441], [5.01, 2.037, 14.18], [11.618, 0.9, 2.385]], "Se": [[11.64, 1.743, 4.913], [1.454, 11.898, 3.449], [5.652, 12.618, 2.192], [6.59, 3.859, 6.147], [4.729, 3.973, 9.628], [0.124, 8.865, 1.567], [8.343, 5.552, 11.078], [8.525, 6.726, 8.108], [3.664, 11.699, 10.836], [9.112, 10.33, 7.772], [4.896, 6.87, 7.31], [1.98, 9.964, 13.535], [13.143, 9.685, 4.639], [11.556, 6.973, 1.985], [10.656, 3.358, 0.663], [4.93, 4.236, 12.735], [8.096, 5.758, 14.661], [11.391, 10.442, 1.074], [12.059, 4.872, 10.179], [2.108, 8.523, 5.104], [12.571, 13.426, 3.418], [14.641, 12.582, 0.187], [10.028, 8.364, 5.117], [7.956, 2.144, 12.831], [0.945, 14.685, 5.787], [10.614, 8.329, 12.908]], "Te": [[14.084, 11.31, 10.961], [5.926, 9.734, 5.033], [0.973, 5.318, 7.912], [1.052, 3.447, 11.543], [3.846, 1.123, 3.206], [5.063, 9.429, 14.734], [9.503, 11.915, 3.712], [12.561, 0.808, 10.997], [6.597, 12.854, 9.293], [0.481, 5.849, 3.795], [0.761, 10.995, 7.466], [6.715, 13.614, 13.194], [8.129, 0.902, 2.15], [5.25, 1.469, 9.592], [8.853, 4.665, 3.553], [11.67, 4.434, 13.293], [13.361, 4.445, 2.453], [12.05, 5.24, 6.186], [4.489, 12.896, 6.095], [9.576, 1.571, 8.253], [2.41, 14.378, 1.435], [6.814, 9.364, 11.402], [2.127, 14.429, 12.423], [12.215, 8.624, 8.857], [11.041, 13.936, 14.459], [2.515, 3.822, 5.951], [10.228, 11.653, 11.365], [5.48, 3.609, 1.605], [2.706, 0.495, 9.178], [2.104, 8.494, 9.43], [7.608, 9.442, 0.961], [14.151, 7.326, 12.338], [12.457, 13.141, 7.506], [3.541, 6.948, 11.196], [14.42, 1.836, 2.347], [8.571, 13.499, 5.81], [4.593, 6.514, 3.297], [2.021, 5.739, 0.244], [14.782, 2.512, 14.313], [13.939, 2.45, 7.676]]}}, "structure_relaxed_by_dft": {"cubic_cell_side_angstrom": 14.868, "positions_angstrom": {"Ge": [[10.774, 6.284, 4.111], [12.153, 0.758, 8.412], [1.738, 10.377, 11.288], [13.862, 6.552, 9.772], [9.621, 6.25, 12.965], [2.19, 1.218, 14.425], [3.81, 9.221, 3.263], [9.772, 9.045, 10.647], [14.467, 6.868, 6.22], [7.224, 4.359, 12.995], [13.587, 3.062, 10.247], [7.582, 11.899, 11.509], [4.734, 4.561, 7.465], [7.251, 11.012, 2.974], [1.539, 5.869, 12.615], [10.745, 7.381, 7.232], [12.536, 12.598, 1.169], [10.405, 2.087, 13.53], [1.91, 12.585, 5.724], [7.06, 6.31, 6.337], [6.123, 14.645, 3.74], [14.808, 13.123, 9.063], [14.39, 10.214, 14.219], [12.675, 9.023, 2.488], [0.553, 9.706, 3.946]], "Sb": [[3.73, 12.413, 13.585], [7.406, 7.305, 3.873], [8.4, 13.31, 0.773], [9.227, 1.596, 5.479], [4.761, 6.169, 0.405], [6.722, 10.048, 8.541], [9.611, 12.893, 8.514], [3.459, 0.831, 6.28], [4.9, 1.927, 14.76], [11.708, 0.908, 2.462]], "Se": [[11.733, 1.673, 5.036], [1.32, 11.867, 3.512], [5.813, 12.735, 2.147], [6.684, 3.941, 6.231], [4.858, 3.981, 9.765], [0.047, 8.843, 1.659], [8.206, 5.556, 11.165], [8.597, 6.847, 8.153], [3.656, 11.738, 11.003], [9.196, 10.391, 7.755], [4.967, 6.95, 7.355], [1.953, 9.941, 13.636], [13.153, 9.558, 4.752], [11.488, 7.029, 1.95], [10.725, 3.467, 0.713], [4.849, 4.118, 12.967], [8.101, 5.757, 14.747], [11.344, 10.505, 1.192], [12.036, 4.89, 10.25], [2.157, 8.527, 5.175], [12.711, 13.482, 3.348], [14.625, 12.534, 0.092], [10.04, 8.375, 5.098], [7.981, 2.158, 12.971], [1.058, 14.818, 5.66], [10.609, 8.36, 12.927]], "Te": [[14.16, 11.25, 10.971], [5.999, 9.807, 4.916], [0.992, 5.208, 8.003], [0.992, 3.365, 11.63], [3.932, 1.161, 2.647], [5.098, 9.519, 14.805], [9.617, 12.013, 3.675], [12.56, 0.804, 11.028], [6.545, 12.82, 9.236], [0.489, 5.84, 3.868], [0.784, 11.07, 7.503], [6.617, 13.65, 13.206], [8.064, 0.942, 2.013], [5.467, 1.522, 9.426], [8.893, 4.639, 3.623], [11.666, 4.536, 13.377], [13.391, 4.501, 2.492], [12.11, 5.32, 6.188], [4.465, 12.912, 5.944], [9.648, 1.633, 8.303], [2.147, 14.245, 1.46], [6.844, 9.38, 11.351], [2.287, 14.55, 12.348], [12.34, 8.705, 8.918], [11.102, 14.124, 14.501], [2.678, 3.916, 6.03], [10.216, 11.71, 11.37], [5.846, 3.823, 1.725], [2.923, 0.589, 8.999], [2.228, 8.458, 9.584], [7.69, 9.573, 0.808], [14.282, 7.31, 12.328], [12.456, 13.136, 7.548], [3.608, 6.891, 11.35], [14.445, 1.892, 2.406], [8.507, 13.567, 5.714], [4.589, 6.611, 3.332], [1.936, 5.695, 0.32], [14.734, 2.457, 14.34], [14.069, 2.488, 7.752]]}}, "run_times": ["melt and quench on a learned NEP in LAMMPS, and an anneal on PET-MAD-S 1.6, 6 runs (99 to 101 atoms): 665 to 872 s each on 4 vCPUs (AMD EPYC, Intel Xeon).", "r²SCAN+rVV10 relaxation in VASP, 6 runs (99 to 101 atoms): 792 to 1,441 s each on 16 vCPUs (AMD EPYC).", "r²SCAN response to a field in VASP, 3 runs (99 to 101 atoms): 3,012 to 3,728 s each on 16 vCPUs (AMD EPYC).", "r²SCAN+rVV10 force constants in VASP, 3 runs (99 to 101 atoms): 685 to 842 s each on 16 vCPUs (AMD EPYC).", "r²SCAN+rVV10 elastic constants in VASP, 6 runs (99 to 101 atoms): 794 to 2,070 s each on 16 vCPUs (AMD EPYC, Intel Xeon).", "HSE06 levels in VASP, 4 runs (99 to 101 atoms): 222 to 378 s each on 16 vCPUs (AMD EPYC, Intel Xeon).", "r²SCAN optical spectrum in VASP, 4 runs (99 to 101 atoms): 514 to 952 s each on 16 vCPUs (AMD EPYC).", "r²SCAN response to a field in VASP, with no result: 8,891 s on 16 vCPUs (AMD EPYC)."]}